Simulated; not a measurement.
{"formula": "Y2TeSe2", "space_group": "Immm", "property": "point defect", "of": {"defect": "interstitial Te"}, "method": {"name": "DD-RSH-CAM supercell at one k-point, with the atoms held where r²SCAN+rVV10 left them after a search in PBEsol, and corrected for its size", "program": "VASP 6.6.1, with our DFT code for the band gap and the permittivities, and pydefect 0.10.1 for the correction"}, "notes": ["Charges from +4 to −2 were calculated, in a supercell of 50 atoms whose images lie 12.0 Å apart. There, at one mean-value k-point, away from Γ, VASP relaxed 36 defect structures with PBEsol, and then, with r²SCAN+rVV10, the best at each charge that the defect held. A relaxation stops, often at its first step in the second functional, once it is predicted to gain under 4 meV more in the first or 8 meV in the second, and that gain is counted. One that runs out of steps may have up to 50 meV left. The size correction (after Kumagai and Oba) uses a static permittivity of 11.9 to 16.4 by axis.", "Each charge's spin was chosen at a k-point that splits degenerate levels, and in PBEsol unless another came close there, so a higher one may be the true one. Only its likeliest places were calculated, so a lower one may have been missed. Only the nearest neighbours are listed, so longer bonds may be left out.", "The remaining notes are on the crystal's structure and ground state.", "The gap in r²SCAN+rVV10 is typically 20 to 30% too narrow, by our tests.", "With spin–orbit coupling a gap in r²SCAN+rVV10 is usually too narrow, so it needn't be nearer the real one than the gap without."], "caution": "Some of these results are doubtful; see the notes after them.", "values": {"host_band_gap_eV": 2.42, "stable_charges": [4, 0, -1, -2], "further_charges_may_be_stable": true, "transition_levels": [{"charges": "+4/0", "above_valence_band_eV": 0.23, "below_conduction_band_eV": 2.19}, {"charges": "0/-1", "above_valence_band_eV": 2.08, "below_conduction_band_eV": 0.33}, {"charges": "-1/-2", "above_valence_band_eV": 2.3, "below_conduction_band_eV": 0.11}]}, "structure": {"cell": {"a": 4.225, "b": 5.631, "c": 13.301}, "sites": [["Y", "4i", 0, 0, 0.1658], ["Te", "2b", 0, 0.5, 0.5], ["Se", "4j", 0.5, 0, 0.3096]], "relaxed_in": "r²SCAN+rVV10", "starting_structure": "a calculated one, made by putting other elements into a structure from the Materials Project or the Crystallography Open Database and relaxing it with the learned potential PET-OMat"}, "ground_state": {"method": "r²SCAN+rVV10", "program": "our DFT code", "energy_above_hull_meV_per_atom": 14, "magnetic_order": "none"}, "notes_on_the_results": {"notes": ["VASP then ran DD-RSH-CAM on eight of the defect's structures and on the perfect cell, with the atoms held. Those are the states that were stable in r²SCAN or might become so, and the hybrid hasn't tested any other charge. The valence-band top is the perfect cell's highest level, moved by r²SCAN's step from its k-point to the true top, and the gap of 2.4 eV is DD-RSH-CAM's by our DFT code. These values leave out spin–orbit coupling, which narrows the ground state's gap by 0.15 eV. DD-RSH-CAM's share of exact exchange falls from 100% at short range to 15% at long range, which is the inverse of the crystal's electronic permittivity, and is half way between at 0.4 Å.", "As the Fermi level rises through the gap, the defect's charge goes from +4 to 0, then −1, then −2. (+4/0) lies 0.23 eV above the valence-band top and 2.19 eV below the conduction-band bottom. It takes more than one electron at once (negative U), and there the charge +3 lies 0.05 eV higher, +2 lies 0.42 eV higher and +1 lies 0.10 eV higher. (0/−1) lies 2.08 eV above the valence-band top and 0.33 eV below the conduction-band bottom. (−1/−2) lies 2.30 eV above the valence-band top and 0.11 eV below the conduction-band bottom.", "Counting from the valence-band top, the study from r²SCAN+rVV10's energies, in HSE06's gap of 2.1 eV, has (+4/+1) at 0.09 eV; (+1/0) at 0.10 eV; (0/−1) unsettled at 1.83 eV; (−1/−2) at 2.12 eV. That puts (+4/+1) 2.04 eV, (+1/0) 2.04 eV and (−1/−2) 0.02 eV below HSE06's conduction-band bottom. That study's energy at a charge of −1 isn't plain r²SCAN's, whose self-interaction tends to spread a carrier. The trapped hole's energy is taken from its orbital, as calculated in the same structure without that carrier.", "At a charge of −2, it has 4 Y at 3.18 to 3.21 Å, 1 Te at 3.42 Å and 4 Se at 3.55 Å, and one Te atom has moved 1.7 Å away from it. At a charge of −1, with one unpaired electron and 81% of the atoms' spin on two Te, it has 1 Te at 3.10 Å, 4 Y at 3.21 Å and 4 Se at 3.61 Å, and one Te atom has moved 1.6 Å away from it. At a charge of 0, it has 1 Te at 2.80 Å and 4 Y at 3.26 Å, and one Te atom has moved 1.4 Å away from it. At a charge of +4, it has 2 Se at 2.75 Å and 4 Te at 3.12 Å.", "With self-interaction taken out, the study in r²SCAN traps a hole 2.12 eV from the valence-band top, at a charge of −1. Methods can differ by half an eV or more on such a carrier, even on one structure.", "That near the valence-band top, and at so high a charge, (+4/0) may not lie in the gap at all, given the error of the correction for the cell's size. That near the conduction-band bottom, and at so high a charge, (−1/−2) may not lie in the gap at all, given the error of the correction for the cell's size. The search stops at a charge of +4, though the defect has more electrons to lose. So a level may be missing where the Fermi level is low.", "The charge −1 is stable by only 0.11 eV, which is within this method's error, so it may not be stable at all."], "on_the_method": {"known_error": "This sort of defect wasn't checked systematically, but donors' levels deeper than 0.1 eV were 0.4 eV from measured ones on average, and anion vacancies' 0.2 eV."}}, "run_times": {"this_property": ["Our DFT code, r²SCAN DFPT permittivity and Born charges with their ground state (5 atoms, 96 k-points, further k-points of its own for the field's response): 31 s on 4 vCPUs (Intel Xeon 6975P-C).", "Our DFT code, RPA@r²SCAN dielectric matrix at one q-point with its ground state (5 atoms, 9 k-points, 660 empty bands, 150 eV screening cutoff): 12 s on 16 vCPUs (Intel Xeon).", "Our DFT code, DD-RSH-CAM single point (5 atoms, 72 k-points): 29 s on 16 vCPUs (Intel Xeon).", "Our DFT code, DD-RSH-CAM's screened stand-in single point with band energies (5 atoms, 72 k-points, bands at 5 k-points): 66 s on 16 vCPUs (Intel Xeon).", "Our DFT code, r²SCAN single point, 2 runs (5 atoms): 6 s (64 k-points) and 6 s (240 k-points) on 4 vCPUs.", "Our DFT code, r²SCAN single point with band energies, 2 runs (5 atoms, 64 k-points): 5 s (bands at 9 k-points) and 10 s (bands at 78 k-points) on 4 vCPUs.", "Our DFT code, HSE06 single point with band energies (5 atoms, 72 k-points, bands at 5 k-points): 83 s on 16 vCPUs (Intel Xeon).", "Our DFT code, r²SCAN single point with band energies (5 atoms, 135 k-points, bands at 4 k-points): 10 s on 4 vCPUs (Intel Xeon).", "Our DFT code, r²SCAN DFPT Γ-point phonons, permittivity and Born charges with their ground state (5 atoms, 96 k-points, further k-points of its own for the field's response): 27 s on 16 vCPUs (Intel Xeon).", "pydefect, finite-size charge corrections, 52 runs: 1 to 3 s each on 4 vCPUs, summing to 1.8 min.", "Its runs, timed or not, include those on the perfect crystal, and the semilocal search for the defect's structures."]}}